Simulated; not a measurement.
{"formula": "Cs3TlW2S8", "space_group": "P-3m1", "property": "orbital make-up of the electronic states", "method": {"name": "r²SCAN+rVV10, with Löwdin's projections of the states", "program": "our DFT code", "known_error": "In our tests on 61 crystals, our DFT code and VASP agreed within 0.05 eV on a centre and 1 point on a share nine times in ten, but another choice of orbitals often changes a share by 10 to 60% of itself, and typically moves a centre by 0.1 eV, or by 0.3 for an early metal's d and 0.7 for a metal's p."}, "notes": ["Our DFT code projects the states on free atoms' orbitals, made orthogonal by Löwdin's method, and our own script averages over energy, so counts and shares are approximate.", "A shell's centre is the mean energy of the middle 80% of its filled states, over all its element's atoms, and its marks are the means around their 10% and 90% points. Its count includes its share of the bonds, so a formally empty shell has one too.", "Energies are from the valence-band top, and states are counted down to −17 eV. A shell may have gaps between its marks, so its centre is a mean and needn't be a level. Weight in a distant band can pull a mark far out, and the centre too.", "The shares of the highest filled and the lowest empty state are means over any states that are degenerate with them. Those within 0.3 eV can differ, since a flatter band nearby can outweigh that state.", "The rest of the states lies in shells that aren't named, such as most elements' outer s, or in no orbital, as between the atoms. Most metals' empty p shells aren't projected on, so their neighbours' counts and shares take in part of that weight.", "The empty d shell of Cs isn't projected on, so the other atoms' shares take in part of that weight.", "These states are calculated without spin–orbit coupling, which would split Cs 5p, Tl 6p and W 5d.", "The remaining notes are on the crystal's structure and ground state.", "The gap in r²SCAN+rVV10 is typically 20 to 30% too narrow, by our tests.", "With spin–orbit coupling a gap in r²SCAN+rVV10 is usually too narrow, so it needn't be nearer the real one than the gap without."], "values": {"filled_shells": {"Cs 5p": {"electrons_per_atom": 6.0, "centre_eV": -7.4, "lower_mark_eV": -7.6, "upper_mark_eV": -7.0}, "Tl 6s": {"electrons_per_atom": 1.9, "centre_eV": -3.82, "lower_mark_eV": -5.9, "upper_mark_eV": -0.4}, "Tl 6p": {"electrons_per_atom": 1.0, "centre_eV": null, "lower_mark_eV": null, "upper_mark_eV": -1.1}, "W 5d": {"electrons_per_atom": 4.6, "centre_eV": null, "lower_mark_eV": null, "upper_mark_eV": -2.3}, "S 3p": {"electrons_per_atom": 4.6, "centre_eV": -1.75, "lower_mark_eV": -3.4, "upper_mark_eV": -0.3}}, "shares_within_0.3_eV_of_the_valence_band_top_percent": {"S 3p": 90, "Tl 6s": 5, "W 5d": 2, "Tl 6p": 1, "the rest": 3}, "shares_within_0.3_eV_of_the_conduction_band_bottom_percent": {"W 5d": 48, "S 3p": 26, "Tl 6p": 13, "the rest": 13}, "shares_of_the_highest_filled_state_percent": {"S 3p": 72, "Tl 6s": 18, "W 5d": 5, "the rest": 5}, "shares_of_the_lowest_empty_state_percent": {"W 5d": 48, "S 3p": 20, "Tl 6p": 17, "the rest": 15}}, "structure": {"cell": {"a": 7.321, "c": 9.94}, "sites": [["Cs", "1a", 0, 0, 0], ["Cs", "2d", "1/3", "2/3", 0.3602], ["Tl", "1b", 0, 0, 0.5], ["W", "2d", "1/3", "2/3", 0.7902], ["S", "2d", "1/3", "2/3", 1.0079], ["S", "6i", 0.1707, 0.8293, 0.7135]], "relaxed_in": "r²SCAN+rVV10", "starting_structure": "a calculated one from the Alexandria database"}, "ground_state": {"method": "r²SCAN+rVV10", "program": "our DFT code", "energy_above_hull_meV_per_atom": 47, "magnetic_order": "none"}, "notes_on_the_results": {"notes": ["Part of Tl 6p lies far down, among the s bands, which pull its lower mark down to −11.9 eV, and can pull its centre too, which comes out at −5.24 eV, so neither is given as a value.", "Part of W 5d lies far down, among the s bands, which pull its lower mark down to −8.3 eV, and can pull its centre too, which comes out at −3.03 eV, so neither is given as a value.", "The highest energy at which Cs 5p holds most of the states is −7.01 eV, and the next band begins 1.40 eV above that."]}, "run_times": {"this_property": ["Our DFT code, r²SCAN+rVV10 single point with density of states (14 atoms, 48 k-points, 486-point k-mesh for the density of states): 21 s on 16 vCPUs (Intel Xeon)."]}}